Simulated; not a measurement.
{"formula": "Li2MgHgF8", "space_group": "Cmmm", "property": "orbital make-up of the electronic states", "method": {"name": "r²SCAN, with Löwdin's projections of the states", "program": "our DFT code", "known_error": "In our tests on 61 crystals, our DFT code and VASP agreed within 0.05 eV on a centre and 1 point on a share nine times in ten, but another choice of orbitals often changes a share by 10 to 60% of itself, and typically moves a centre by 0.1 eV, or by 0.3 for an early metal's d and 0.7 for a metal's p."}, "notes": ["Our DFT code projects the states on free atoms' orbitals, made orthogonal by Löwdin's method, and our own script averages over energy, so counts and shares are approximate.", "A shell's centre is the mean energy of the middle 80% of its filled states, over all its element's atoms, and its marks are the means around their 10% and 90% points. Its count includes its share of the bonds, so a formally empty shell has one too.", "What a shell has below the lowest energy that is counted, as in the 2s bands of N, O and F, is left out, so its count can be short.", "Energies are from the valence-band top, and states are counted down to −12 eV, or −17 for Hg 5d. A shell may have gaps between its marks, so its centre is a mean and needn't be a level. Weight in a distant band can pull a mark far out, and the centre too.", "The shares of the highest filled and the lowest empty state are means over any states that are degenerate with them. Those within 0.3 eV can differ, since a flatter band nearby can outweigh that state.", "The rest of the states lies in shells that aren't named, such as most elements' outer s, or in no orbital, as between the atoms. Most metals' empty p shells aren't projected on, so their neighbours' counts and shares take in part of that weight.", "These states are calculated without spin–orbit coupling, which would split Hg 5d.", "The remaining notes are on the crystal's structure and ground state.", "r²SCAN can choose the wrong magnetic order, or give one to a crystal that really has none."], "caution": "The crystal's structure or ground state is in some doubt; see the notes after the results.", "values": {"filled_shells": {"Hg 5d": {"electrons_per_atom": 9.3, "centre_eV": -5.7, "lower_mark_eV": -6.9, "upper_mark_eV": -1.8}, "F 2p": {"electrons_per_atom": 5.7, "centre_eV": -1.91, "lower_mark_eV": -4.3, "upper_mark_eV": -0.4}}, "shares_within_0.3_eV_of_the_valence_band_top_percent": {"F 2p": 92, "Hg 5d": 7, "the rest": 1}, "shares_within_0.3_eV_of_the_conduction_band_bottom_percent": {"F 2p": 73, "Hg 5d": 26, "the rest": 1}, "shares_of_the_highest_filled_state_percent": {"F 2p": 84, "Hg 5d": 15, "the rest": 1}, "shares_of_the_lowest_empty_state_percent": {"F 2p": 73, "Hg 5d": 25, "the rest": 2}}, "structure": {"cell": {"a": 6.482, "b": 6.695, "c": 6.379}, "sites": [["Li", "4k", 0, 0, 0.2175], ["Mg", "2b", 0.5, 0, 0], ["Hg", "2c", 0.5, 0, 0.5], ["F", "4g", 0.2035, 0, 0], ["F", "4h", 0.1829, 0, 0.5], ["F", "8n", 0, 0.303, 0.2419]], "relaxed_in": "r²SCAN", "starting_structure": "a calculated one from the Alexandria database"}, "ground_state": {"method": "r²SCAN", "program": "our DFT code", "energy_above_hull_meV_per_atom": 71, "magnetic_order": "antiferromagnetic"}, "notes_on_the_results": {"notes": ["The remaining notes are on the crystal's structure and ground state.", "In r²SCAN, a gap as narrow as this crystal's is often half the real one, or less."]}, "run_times": {"this_property": ["Our DFT code, r²SCAN single point with density of states (24 atoms, 140 k-points, 648-point k-mesh for the density of states, spin-polarised): 30 s on 16 vCPUs (AMD EPYC)."]}}